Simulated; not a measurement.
{"title": "CH₃* + H* → CH₄(g), at two neighbouring atoms of a step's edge (Ge–CH₃ and Ge–H) on otherwise H-covered Si(001)-2×1 with unrebonded SB steps", "sort": "recombinative desorption", "process": "epitaxy on Si from the vapour, or its doping, pretreatment or contamination", "equation": "CH₃* + H* → CH₄(g)", "surface": "H-covered Si(001)-2×1 with unrebonded SB steps: a strip of the top layer, three dimers long, that repeats every eight surface spacings. The steps cross its dimer rows, and each atom of their edges keeps a dangling bond. Each dangling bond bears H, except at the reacting site. The site is two neighbouring atoms of a step's edge (Ge and Ge), of which the first bears CH₃ and the second H. In the equation, * marks a group on the surface.", "series": [{"series": "recombinative desorption, as the face changes (reaction: CH₃* + H* → CH₄(g); crystal: Si; cover of the other sites: H; site's atoms: Ge and Ge)", "what_changes": "the face", "here": "(001)-2×1 with unrebonded SB steps, at two neighbouring atoms of a step's edge (Ge–CH₃ and Ge–H)"}, {"series": "recombinative desorption, as the reaction changes (crystal: Si; face: (001)-2×1 with unrebonded SB steps; cover of the other sites: H; site: two neighbouring atoms of a step's edge; site's atoms: Ge and Ge)", "what_changes": "the reaction", "here": "CH₃* + H* → CH₄(g), at two neighbouring atoms of a step's edge (Ge–CH₃ and Ge–H)"}, {"series": "recombinative desorption, as the site's atoms change (reaction: CH₃* + H* → CH₄(g); crystal: Si; face: (001)-2×1 with unrebonded SB steps; cover of the other sites: H; site: two neighbouring atoms of a step's edge)", "what_changes": "the site's atoms", "here": "at two neighbouring atoms of a step's edge (Ge–CH₃ and Ge–H)"}], "method": {"slab": "The slab has 7 atomic layers, and was built at the bulk's r²SCAN+rVV10 lattice constants. Its lowest two layers are held, as is the underside's ending of H. The top's reconstruction and cover were chosen, and weren't tested against others. For this record DFT relaxed all but the 128 held atoms of the slab's 307 (Ge₂Si₂₀₂CH₁₀₂), in a periodic cell of 15.37 by 30.75 Å at 90° (4.73 nm²) that is 25 Å high.", "dft": "Plane-wave PAW DFT in our DFT code, with a cutoff of 510 eV (around which the plane waves fade out), the single k-point (0.25, 0.25), Gaussian smearing of 0.02 eV and a dipole correction. Each gas is one molecule in a box, at the same cutoff. Structures were converged on r²SCAN+rVV10's own forces, to 0.03 eV/Å unless a doubt says otherwise, by our optimiser, in which a learned potential only chooses the next point. Each energy is then a single point with a search for lower electronic states, magnetic ones included. The values in HSE06-D3(BJ), rev-vdW-DF2 and RPBE are such single points on r²SCAN+rVV10's structures, and not those methods' own minima or saddles. RPBE has no dispersion term, so can put a state that dispersion binds, as it does a large adsorbed molecule, far too high.", "search": "Paths were searched with the potential PET-MAD (PET-MAD-S 1.6, learned from r²SCAN without spin), with D3(BJ) added. From 1 choice of reacting atoms it relaxed 95 poses with the bonds half made, tried to climb from 1 of them to saddles, and drove the bonds from 10 other starts, and found 11 paths, repeats included. One of the lowest paths was then tried in DFT. Each saddle has a negative curvature in DFT, and was followed down on both sides. A lower path, or another reaction altogether, may exist.", "clusters": "A value “on a cluster” is the slab's in HSE06-D3(BJ), plus the named method's less HSE06-D3(BJ)'s on CH16Ge2Si5, which is cut from each structure around the reacting atoms, with H on its 10 cut bonds. A gas is its own cluster. Those runs are our DFT code's, all-electron and scalar-relativistic, with the functionals in x2c-TZVPPall with added diffuse functions, and with no counterpoise correction. CCSD(T) is on restricted Hartree–Fock orbitals, with a frozen core and frozen natural orbitals, in x2c-TZVPPall, and MP2 adds the step to x2c-QZVPPall with diffuse functions, without extrapolating. Whatever the cluster leaves out, such as most of a molecule's binding by dispersion, stays the hybrid's. As a test of the cut, the change from r²SCAN+rVV10 to HSE06-D3(BJ) in the barrier differs by 0.02 eV between cluster and slab, or 1% of that value.", "zero_point_terms": "They are harmonic, from the vibrations of 14 atoms at and around the reacting bonds, with all the others held. Each is for r²SCAN+rVV10's own states, and needn't suit a method whose value is between others.", "warnings": "The optimiser's points go through the program's interface for dynamics, which can warn of a trajectory's energy whenever the search jumps to an unrelated structure. A real change of electronic state at a given structure shows against its single point, and is then listed as a doubt."}, "known_errors": ["This sort of step missed our check against measurements. Against 6 measured barriers to the desorption of H₂ from Si, Ge and diamond, and of HCl and HBr from Ge, with zero-point terms added and the lowest of our mechanisms for each, r²SCAN+rVV10 was off by 0.33 eV on average (15% of their mean size), and too high in 4. On the same structures the error was 0.34 eV (15%) in HSE06-D3(BJ), 0.43 eV (19%) in rev-vdW-DF2, 0.49 eV (21%) in RPBE. Of 8 differences over 0.3 eV between those cases, r²SCAN+rVV10 had the right sign in 8, and was off by 0.63 eV (39%) on average. Most of the references rest on desorption peaks with an assumed prefactor, and are uncertain by about 15%. The largest misses, on diamond, are each for one mechanism. ", "In 94 random steps of this kind, a second search with two to four times the tries found a path more than 0.1 eV lower, or one with no barrier, in 6, where barriers averaged 1.0 eV. Six slower ones hadn't ended, and neither search can find a mechanism that wasn't among its routes.", "On our structures, mostly of non-metals, VASP's single points repeated 133 of r²SCAN+rVV10's barriers to 0.008 eV on average (1% of their mean size), and 159 reaction energies to 0.012 eV (1%). A finer k-mesh moved such values by under 0.01 eV on average (under 1%), and by 0.17 eV at most.", "Energies are electronic ones, extrapolated to no smearing, with no zero-point, thermal or entropy terms and no spin–orbit coupling. They hold for this slab and coverage, and the slab's size wasn't varied for this case."], "doubts": ["Some of these results are doubtful; see the notes after them."], "reacting_bonds": {"site_and_mechanism": "the two groups join and leave", "bonds_to_form": ["C304–H303"], "bonds_to_break": ["Ge27–C304", "Ge28–H303"]}, "outcome": "One saddle was found on the path.", "values": [{"quantity": "barrier", "definition": "The energy of the saddle less that of the surface before the step.", "eV": {"r²SCAN+rVV10": 2.48, "CCSD(T) on a cluster": 2.82, "HSE06-D3(BJ)": 2.57, "rev-vdW-DF2": 2.26, "RPBE": 2.34, "ωB97M-V on a cluster": 2.82}, "agreement": "The slab's 3 methods with dispersion span 0.31 eV, or 13% of r²SCAN+rVV10's value.", "zero_point_term_to_add_eV": {"r²SCAN+rVV10": -0.1}}, {"quantity": "reverse barrier", "definition": "The energy of the saddle less that of the path's end.", "eV": {"r²SCAN+rVV10": 1.35, "CCSD(T) on a cluster": null, "HSE06-D3(BJ)": 1.41, "rev-vdW-DF2": 1.2, "RPBE": 1.55, "ωB97M-V on a cluster": null}, "agreement": "The slab's 3 methods with dispersion span 0.21 eV, or 16% of r²SCAN+rVV10's value.", "zero_point_term_to_add_eV": {"r²SCAN+rVV10": -0.13}}, {"quantity": "reaction energy", "definition": "The energy of the products apart less that of the surface before the step. It's negative where the step releases energy. The surface after is the lowest of 3 relaxed forms.", "eV": {"r²SCAN+rVV10": 1.26, "CCSD(T) on a cluster": null, "HSE06-D3(BJ)": 1.34, "rev-vdW-DF2": 1.2, "RPBE": 0.69, "ωB97M-V on a cluster": null}, "agreement": "The slab's 3 methods with dispersion agree on the sign, and span 0.14 eV, or 11% of r²SCAN+rVV10's value. RPBE, without dispersion, has the same sign as r²SCAN+rVV10.", "zero_point_term_to_add_eV": {"r²SCAN+rVV10": 0.01}}, {"quantity": "reaction energy before anything leaves", "definition": "The energy of the path's end less that of the surface before the step.", "eV": {"r²SCAN+rVV10": 1.12, "CCSD(T) on a cluster": null, "HSE06-D3(BJ)": 1.16, "rev-vdW-DF2": 1.06, "RPBE": 0.78, "ωB97M-V on a cluster": null}, "agreement": "The slab's 3 methods with dispersion agree on the sign, and span 0.10 eV, or 9% of r²SCAN+rVV10's value. RPBE, without dispersion, has the same sign as r²SCAN+rVV10.", "zero_point_term_to_add_eV": {"r²SCAN+rVV10": 0.03}}, {"quantity": "desorption energy of what leaves", "definition": "The energy of the products apart less that of the path's end. It includes the surface's relaxation afterwards, and no barrier to it was searched for.", "eV": {"r²SCAN+rVV10": 0.14, "CCSD(T) on a cluster": null, "HSE06-D3(BJ)": 0.18, "rev-vdW-DF2": 0.14, "RPBE": -0.1, "ωB97M-V on a cluster": null}, "agreement": "The slab's 3 methods with dispersion agree on the sign, and span 0.04 eV, or 29% of r²SCAN+rVV10's value. RPBE, without dispersion, has the opposite sign to r²SCAN+rVV10.", "zero_point_term_to_add_eV": {"r²SCAN+rVV10": -0.02}}], "rate_constants": {"about": "log₁₀ of rates in s⁻¹ over one saddle at one site, by harmonic transition-state theory. Each takes its method's energies, and r²SCAN+rVV10's quantum vibrations of the atoms that the zero-point terms cover, with those under 50 cm⁻¹ raised to that. The spread is that of the methods with dispersion. It isn't the whole error, since tunnelling, other paths, anharmonic motion and the other atoms' entropy are left out. None is given where a barrier is too low for the theory, or from a molecule that the method binds by under 3kT. They haven't been checked against measurements, and aren't rates of growth or etching.", "tables": [{"of": "From the surface before the step over the saddle.", "rates": [{"celsius": 400, "log10_per_second": {"r²SCAN+rVV10": -5.1, "CCSD(T) on a cluster": -7.6, "HSE06-D3(BJ)": -5.7, "rev-vdW-DF2": -3.4, "RPBE": -4.0, "ωB97M-V on a cluster": -7.6}, "spread_in_decades": 4.2}, {"celsius": 600, "log10_per_second": {"r²SCAN+rVV10": -0.9, "CCSD(T) on a cluster": -2.9, "HSE06-D3(BJ)": -1.4, "rev-vdW-DF2": 0.4, "RPBE": -0.1, "ωB97M-V on a cluster": -2.9}, "spread_in_decades": 3.3}, {"celsius": 800, "log10_per_second": {"r²SCAN+rVV10": 1.7, "CCSD(T) on a cluster": 0.1, "HSE06-D3(BJ)": 1.3, "rev-vdW-DF2": 2.7, "RPBE": 2.4, "ωB97M-V on a cluster": 0.1}, "spread_in_decades": 2.6}, {"celsius": 1000, "log10_per_second": {"r²SCAN+rVV10": 3.5, "CCSD(T) on a cluster": 2.1, "HSE06-D3(BJ)": 3.1, "rev-vdW-DF2": 4.4, "RPBE": 4.0, "ωB97M-V on a cluster": 2.1}, "spread_in_decades": 2.3}]}]}, "notes": ["CCSD(T) on a cluster gave no energy for the path's end and the surface after the step. A closed shell or a doublet on the cluster can't stand for the slab's spin.", "ωB97M-V on a cluster gave no energy for the path's end and the surface after the step. A closed shell or a doublet on the cluster can't stand for the slab's spin."], "states": {"about": "All of these are r²SCAN+rVV10's, unless a key names another method. An atom's number is its place in the cell, and a bonded neighbour is any atom within about 1.3 times the sum of the covalent radii, which at a saddle can be a mere contact. Energies count from the surface before the step, with any arriving gas far away. An imaginary wavenumber is from DFT's curvature along a direction that the optimiser's model gave, so its size is a lower limit. Stiff vibrations are the harmonic ones above 1300 cm⁻¹, of the atoms around the reacting bonds alone. Bader's charges are left out where their basins were doubtful, and on a slab with covalent bonds between like atoms, where their signs can mislead. Löwdin's are on another scale, and are too positive by the electrons that their orbitals miss, as their mean shows. Atoms' moments are Hirshfeld's. A slab's gap and edges are those of the whole thin slab at its k-points, surface states and underside included, so they aren't the material's own. Those points omit Γ, so they can overstate even the slab's gap, and serve only to compare states. Where a molecule has no bound empty level, its LUMO is a state of its box. The dipole is the whole cell's, and is positive where its positive end is on top.", "in_order": [{"state": "the surface before the step", "is": "a minimum", "energy_eV": 0.0, "lengths_Å": {"C304–H303": 3.92, "Ge27–C304": 1.97, "Ge28–H303": 1.54}, "stiff_vibrations_per_cm": [1447, 1452, 2036, 2150, 2163, 3033, 3124, 3143], "bonded_neighbours_Å": {"Ge27": "C304 1.97, Si59 2.39, Si3 2.39, Si58 2.40", "Ge28": "H303 1.54, Si59 2.38, Si60 2.40, Si4 2.40", "H303": "Ge28 1.54", "C304": "H307 1.09, H305 1.09, H306 1.09, Ge27 1.97"}, "loewdin_charges_e": {"Ge27": 0.2, "Ge28": 0.0, "H303": -0.03, "C304": -0.67, "mean of all atoms": 0.04}, "gap_eV": {"r²SCAN+rVV10": 1.98, "HSE06-D3(BJ)": 2.43}, "band_edges_from_the_vacuum_eV": {"r²SCAN+rVV10": {"highest_filled": -5.37, "lowest_empty": -3.4}, "HSE06-D3(BJ)": {"highest_filled": -5.63, "lowest_empty": -3.2}}, "dipole_e_Å": 0.5}, {"state": "the path's start", "is": "a minimum", "energy_eV": 0.0, "lengths_Å": {"C304–H303": 3.89, "Ge27–C304": 1.97, "Ge28–H303": 1.54}}, {"state": "the saddle", "is": "a saddle", "energy_eV": 2.48, "lengths_Å": {"C304–H303": 1.4, "Ge27–C304": 2.24, "Ge28–H303": 1.9}, "angles_deg": {"Ge27–C304–H303": 78, "Ge28–H303–C304": 168}, "imaginary_wavenumber_per_cm": 1261, "stiff_vibrations_per_cm": [1339, 1416, 1478, 2145, 2157, 2869, 3040, 3134], "bonded_neighbours_Å": {"Ge27": "C304 2.24, Si59 2.35, Si3 2.38, Si58 2.44", "Ge28": "H303 1.90, Si59 2.37, Si4 2.41, Si60 2.44", "H303": "C304 1.40, Ge28 1.90", "C304": "H306 1.09, H305 1.09, H307 1.11, H303 1.40, Ge27 2.24"}, "loewdin_charges_e": {"Ge27": 0.18, "Ge28": -0.24, "H303": 0.16, "C304": -0.67, "mean of all atoms": 0.04}, "gap_eV": {"r²SCAN+rVV10": 1.72, "HSE06-D3(BJ)": 2.11}, "dipole_e_Å": 0.54}, {"state": "the path's end", "is": "a minimum", "energy_eV": 1.12, "lengths_Å": {"C304–H303": 1.09, "Ge27–C304": 3.81, "Ge28–H303": 3.31}, "bonded_neighbours_Å": {"Ge27": "Si59 2.37, Si58 2.39, Si3 2.39", "Ge28": "Si59 2.37, Si60 2.39, Si4 2.39", "H303": "C304 1.09", "C304": "H307 1.09, H305 1.09, H306 1.09, H303 1.09"}, "loewdin_charges_e": {"Ge27": -0.07, "Ge28": -0.07, "H303": 0.18, "C304": -0.64, "mean of all atoms": 0.04}, "moments_muB": {"cell": 2.0, "Ge28": 0.54, "Ge27": 0.54}, "gap_eV": {"r²SCAN+rVV10": 0.95, "HSE06-D3(BJ)": 1.32}, "dipole_e_Å": 0.45}, {"state": "the surface after the step", "is": "a minimum", "stiff_vibrations_per_cm": [2159, 2166], "bonded_neighbours_Å": {"Ge27": "Si59 2.37, Si3 2.39, Si58 2.39", "Ge28": "Si59 2.37, Si4 2.39, Si60 2.39"}, "loewdin_charges_e": {"Ge27": -0.07, "Ge28": -0.07, "mean of all atoms": 0.04}, "moments_muB": {"cell": 2.0, "Ge27": 0.56, "Ge28": 0.56}, "gap_eV": {"r²SCAN+rVV10": 0.95, "HSE06-D3(BJ)": 1.32}, "band_edges_from_the_vacuum_eV": {"r²SCAN+rVV10": {"highest_filled": -5.02, "lowest_empty": -4.07}, "HSE06-D3(BJ)": {"highest_filled": -5.2, "lowest_empty": -3.89}}, "dipole_e_Å": 0.43}, {"state": "the leaving gas", "is": "a molecule of CH₄", "lengths_Å": {"C304–H303": 1.09}, "bonded_neighbours_Å": {"H303": "C304 1.09", "C304": "H306 1.09, H305 1.09, H303 1.09, H307 1.09"}, "loewdin_charges_e": {"H303": 0.21, "C304": -0.65, "mean of all atoms": 0.04}, "homo_lumo_gap_eV": {"r²SCAN+rVV10": 9.73, "HSE06-D3(BJ)": 10.18}}]}, "structures": {"about": "Positions in Å of the reacting groups and the atoms that hold them, with the vacuum along +z. The slab is periodic in its plane, so two bonded atoms may be printed a cell apart. The minima and saddles are r²SCAN+rVV10's.", "the path's start": "Si3 8.41 15.49 15.01; Si4 10.81 15.45 15.03; Ge27 7.72 13.52 13.84; Ge28 11.47 13.49 13.81; Si58 5.74 13.50 12.49; Si59 9.59 13.37 12.36; Si60 13.47 13.48 12.49; H303 11.47 12.24 14.72; C304 7.61 12.09 15.20; H305 8.57 11.60 15.33; H306 7.30 12.54 16.14; H307 6.87 11.35 14.90", "the saddle": "Si3 8.46 15.50 15.02; Si4 10.86 15.40 14.98; Ge27 7.92 13.59 13.69; Ge28 11.37 13.29 13.94; Si58 5.77 13.41 12.54; Si59 9.75 13.48 12.21; Si60 13.39 13.43 12.57; H303 9.80 12.46 14.61; C304 8.59 12.10 15.23; H305 8.94 11.07 15.13; H306 8.85 12.52 16.20; H307 7.49 11.96 15.25", "the path's end": "Si3 8.41 15.41 15.05; Si4 10.81 15.42 15.05; Ge27 7.73 13.49 13.79; Ge28 11.48 13.51 13.78; Si58 5.73 13.47 12.49; Si59 9.61 13.37 12.34; Si60 13.49 13.47 12.49; H303 9.67 11.46 15.66; C304 9.43 11.69 16.69; H305 9.87 10.94 17.34; H306 9.82 12.67 16.95; H307 8.34 11.69 16.81"}, "notes_on_the_results": {"doubts": ["A further relaxation, which began with an unpaired electron on each lone dangling bond, lowered the path's end by 0.18 eV and the surface after the step by 0.23 eV in r²SCAN+rVV10, and the values use that form. The way to it wasn't calculated, and any other state with two such bonds may be too high by about as much.", "The total spin changes between the saddle and the path's end. The crossing between the spin states wasn't calculated, and may lie higher or slow the step.", "The program warned of the electronic state or energy of the path's end (changed order).", "The program warned of the electronic state or energy of the surface after the step (changed order)."]}, "run_times": ["relaxations with the learned potential PET-MAD and D3(BJ) (307 atoms): 86 s on 8 vCPUs (Intel Xeon).", "search for the step's paths with the learned potential PET-MAD and D3(BJ) (307 atoms): 3,816 s on 16 vCPUs (AMD EPYC).", "r²SCAN+rVV10 relaxation in our DFT code, with the learned potential PET-MAD choosing the steps, 6 runs (302 to 309 atoms): 198 to 518 s each on 16 vCPUs (AMD EPYC, Intel Xeon).", "a run of our DFT code that needed more memory, 9 runs (302 to 307 atoms): 195 to 541 s each on 16 vCPUs (AMD EPYC, Intel Xeon).", "r²SCAN+rVV10 single point in our DFT code, with a search for lower electronic states, 10 runs (302 to 307 atoms): 168 to 1,549 s each on 32 vCPUs (AMD EPYC, Intel Xeon).", "r²SCAN+rVV10 search for saddles and their ends in our DFT code, with the learned potential PET-MAD choosing the steps (307 atoms): 2,048 s on 16 vCPUs (AMD EPYC).", "r²SCAN+rVV10 relaxation of a molecule in our DFT code, with the learned potential PET-MAD choosing the steps (5 atoms): 21 s on 8 vCPUs (Intel Xeon).", "r²SCAN+rVV10 single point of a molecule in our DFT code, with a search for lower electronic states (5 atoms): 25 s on 8 vCPUs (Intel Xeon).", "r²SCAN+rVV10 relaxation in our DFT code, with the learned potential PET-MAD choosing the steps, 2 runs (302 to 307 atoms): 696 to 2,150 s each on 32 vCPUs (Intel Xeon).", "rev-vdW-DF2 single point of a molecule in our DFT code, with a search for lower electronic states (5 atoms): 19 s on 8 vCPUs (AMD EPYC).", "RPBE single point of a molecule in our DFT code, with a search for lower electronic states (5 atoms): 11 s on 8 vCPUs (AMD EPYC).", "HSE06-D3(BJ) single point of a molecule in our DFT code, with a search for lower electronic states (5 atoms): 26 s on 8 vCPUs (Intel Xeon).", "rev-vdW-DF2 single point in our DFT code, with a search for lower electronic states (307 atoms): 250 s on 32 vCPUs (Intel Xeon).", "RPBE single point in our DFT code, with a search for lower electronic states (307 atoms): 334 s on 16 vCPUs (AMD EPYC).", "HSE06-D3(BJ) single point in our DFT code, with a search for lower electronic states (307 atoms): 47 s on one H200.", "rev-vdW-DF2 single points on 3 structures in our DFT code, with a search for lower electronic states (307 atoms): 1,296 s on 32 vCPUs (AMD EPYC).", "RPBE single points on 3 structures in our DFT code, with a search for lower electronic states (307 atoms): 1,153 s on 32 vCPUs (Intel Xeon).", "HSE06-D3(BJ) single points on 3 structures in our DFT code, with a search for lower electronic states (307 atoms): 4,169 s on 32 vCPUs (AMD EPYC).", "r²SCAN+rVV10 force constants by finite differences in our DFT code, 2 runs (302 to 307 atoms): 13,325 to 15,813 s each on 32 vCPUs (Intel Xeon).", "r²SCAN+rVV10 force constants by finite differences in our DFT code (5 atoms): 119 s on 8 vCPUs (Intel Xeon).", "r²SCAN+rVV10 force constants by finite differences in our DFT code, 2 runs (307 atoms): 4,603 to 4,785 s each on 16 vCPUs (AMD EPYC).", "single points of a molecule or a capped cluster in HSE06-D3(BJ), ωB97M-V, r²SCAN+rVV10, in a triple-zeta basis, in our DFT code, 3 runs (5 to 24 atoms): 7 to 55 s each on 8 vCPUs (AMD EPYC).", "CCSD(T) of a molecule or a capped cluster in a triple-zeta basis, with MP2 in a quadruple-zeta one, in our DFT code, 2 runs (24 atoms): 95 to 236 s each on 32 vCPUs (Intel Xeon).", "CCSD(T) of a molecule or a capped cluster in a triple-zeta basis, with MP2 in a quadruple-zeta one, in our DFT code (5 atoms): 7 s on 8 vCPUs (AMD EPYC)."]}